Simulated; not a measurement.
{"formula": "RuHBr4", "space_group": "C2/c", "property": "magnetic ground state among collinear orders", "method": {"name": "r²SCAN+rVV10", "program": "dft", "known_error": "On insulators without a U in our tests, it told rightly whether a magnet has a net moment or is an antiferromagnet in 124 of 135, missed measured ordered moments by 0.4 μB on average, and gave an order to 9 of 22 that really have none. Its competing phases and elements may have used any of our builds. Put on one zero, their energies agreed within 0.13 meV per atom in nine of ten, but about one magnetic run in fifty ended in another state."}, "notes": ["The moments are spins alone, and a site's is that within a sphere whose radius is about 0.4 of its atom's shortest bond. That holds only a third to three quarters of a 4d or 5d ion's spin.", "Without a U, the gap in r²SCAN+rVV10 of a compound with moments on an open d shell can be several times too narrow."], "caution": "Some of these results are doubtful; see the notes after them.", "values": {"magnetic_order": "antiferromagnetic", "kind_of_order_is_decided_in_this_method": false, "net_moment_μB_per_formula_unit": 0.0, "site_moments_μB": {"Ru": [0.72, -0.72]}, "list_of_orders": [{"order": "the ground state's order (spins opposed in none of the Ru–Ru pairs at 3.70 Å, all at 5.82 Å and half at 8.20 Å)", "energy_meV_per_magnetic_atom": -0.6}, {"order": "parallel spins", "energy_meV_per_magnetic_atom": 0}, {"order": "spins opposed in none of the Ru–Ru pairs at 3.70 Å, none at 5.82 Å and all at 8.20 Å", "energy_meV_per_magnetic_atom": 0.1}, {"order": "spins opposed in half of the Ru–Ru pairs at 3.70 Å, none at 5.82 Å and half at 8.20 Å", "energy_meV_per_magnetic_atom": 2.7}, {"order": "spins opposed in all of the Ru–Ru pairs at 3.70 Å, none at 5.82 Å and none at 8.20 Å", "energy_meV_per_magnetic_atom": 5.4}]}, "structure": {"cell": {"a": 5.819, "b": 17.64, "c": 6.468, "beta": 93.21}, "sites": [["Ru", "4e", 0, 0.0508, 0.25], ["H", "4e", 0, 0.6496, 0.25], ["Br", "8f", 0.2361, 0.0476, 0.5886], ["Br", "8f", 0.2458, 0.1531, 0.1045]], "relaxed_in": "r²SCAN+rVV10", "starting_structure": "a calculated one from the Alexandria database"}, "ground_state": {"method": "r²SCAN+rVV10", "program": "dft", "energy_above_hull_meV_per_atom": 46}, "notes_on_the_results": {"notes": ["By their coarse meshes of k-points, the list's energies can be several meV off.", "The magnetic order is undecided, since the lowest states are too close to rank with confidence. One of them has a net moment of 1.0 μB per formula unit, and the values are for another. Spins are parallel out to 3.70 Å, and opposed in all of the Ru–Ru pairs at 5.82 Å and in none at 6.47 Å. The spins form alternating (110) layers, 5.5 Å apart.", "This is the lowest state found from 12 collinear starts. The list's distances and energies, per Ru, are from rougher runs with fewer k-points, on the structure relaxed from parallel spins. With the full k-points, and relaxed only where that promised a gain, this state lies 0.6 meV per Ru below parallel spins. Relaxing this order promised next to no gain, so its structure is the one to which the parallel start relaxed. The gap depends on the order: in r²SCAN+rVV10 and on the same k-points, another state, with a net moment of 1.0 μB per formula unit, has a gap that is 0.15 eV narrower. The list leaves out further states, from +3.7 up.", "The ground state leaves out spin–orbit coupling, which is strong on Ru, and can change or remove the moments, and with them the order and any gap."]}}